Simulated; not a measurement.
{"material": "amorphous SiO₂/largely crystalline HfO₂ with an oxide layer of 50% Ce and 50% Sn", "family": "dipole layers between amorphous silica and largely crystalline hafnia", "design": {"dopant": "Sn", "codopant": "Ce", "share": 50}, "added_cations_1e14_per_cm2": {"Ce": 3.63, "Sn": 3.63}, "method": "Learned potentials made this structure. NEP89 quenched the two films, and PET-MAD relaxed them, and then, with every mass set to 25 u, melted the middle of the stack at 5000 K, held it at 3200 K for 4.5 ps, cooled it to 1400 K in 9 ps and then to 100 K, and relaxed it. r²SCAN at 500 eV (PAW, Γ point, dipole correction) then relaxed it for up to 12 steps, towards 0.12 eV/Å. Atoms tagged 0 stayed where the potentials put them, and those tagged 2 moved as one body. The undoped stacks' and crystalline oxides' values were calculated beforehand in the DFT code, with the same PAW files. A threshold shift is the vacuum step of a blank, which is the same stack with a layer of HfO₂, less this stack's.", "check_against_measurements": "This method missed its check: for six elements, differences between mean shifts were 0.32 V off, where 0.25 was allowed and predicting no change gives 0.44. That supports a large change's direction, and not its size. The other quantities are unchecked. No measured shift was compared for Ce. No measured shift was compared for Sn.", "limits": "There is no silicon channel, gate metal or fixed charge, and the layer was put at the interface by hand. The potentials have no explicit long-range electrostatics. PET-MAD's energies favour large dipoles more than r²SCAN's do, so it probably exaggerates differences between layers. The slab's free faces can set its gap. The melt's height is fixed by an assumed volume for each oxide, which the added thickness mostly repeats.", "note": "This is one small glass. Its step scatters from glass to glass by 0.6 to 1.2 V, depending on the layer, so only the mean of many is a prediction. A state's shares are as the DFT code divides it among the atoms, and another division would give other shares.", "zero_of_the_shifts": "The blank only adds HfO₂ to HfO₂, which should shift nothing, yet its vacuum step lies 0.26 ± 0.05 V from that of the stack with no layer, for an unknown cause. So the zero of these shifts is unsure by about that much, and those from the blank were mostly more negative than the measured ones.", "threshold_shift_of_all_cells_V": {"mean": -0.331, "standard_error": 0.055, "cells": 119, "mean_from_the_stack_with_no_layer": -0.073}, "r2SCAN": {"vacuum_step_hafnia_less_silica_eV": -1.337, "slab_gap_eV": 1.269, "highest_filled_state_shares": {"Si": 0.0, "O": 0.95, "Hf": 0.04, "Ce": 0.0, "Sn": 0.0}, "lowest_empty_state_shares": {"Si": 0.0, "O": 0.05, "Hf": 0.0, "Ce": 0.95, "Sn": 0.0}, "threshold_shift_V": -0.968, "largest_force_left_eV_per_angstrom": 0.108, "dopants": {"Ce": {"effective_coordination_number": 4.69, "oxygen_bond_angstrom": 2.221, "share_of_its_oxygens_on_Si": 0.35, "share_of_its_oxygens_on_Hf": 0.65}, "Sn": {"effective_coordination_number": 5.14, "oxygen_bond_angstrom": 2.039, "share_of_its_oxygens_on_Si": 0.45, "share_of_its_oxygens_on_Hf": 0.55}}, "Si_O_Si_bridges": 38, "oxygens_on_one_Si": 20, "O_O_bonds": 0}, "structure_from_the_learned_potentials": {"cell_angstrom": [10.5, 10.5, 29.0], "elements": "Si O Si Si Si O O Si O O Si O O O O O Si O Si O O O O Si O Si Si O O O O Si O O O Si Si Si O O O Si Si Si Si O Si O O O O O O Si O O Si O O O O O O O O O Si O O Si O O Hf Hf O O O O Hf O Hf O O O O O O O Hf O O O O Hf Hf O O O Hf Hf O O Hf Hf O O O Hf O O O O O O O Hf Hf O Hf O O O O O O O O Hf O Hf O Hf Hf O O Hf O Hf O Hf O Hf Hf O O O O Ce O O O Sn O O O Ce Ce O O O O O Sn Sn O O Sn Ce", "tags": "000101000001100001110101011000110100001110110110101011000011010011101011212221211122111211212222122122212211221122212211112211121211211221221111111111111111111111111111", "positions_angstrom": [[4.517, 4.554, 6.017], [3.075, 4.313, 6.71], [4.161, 9.939, 6.034], [9.878, 7.466, 11.931], [8.043, 7.101, 6.1], [2.993, 9.195, 11.665], [4.951, 3.144, 5.361], [3.866, 0.668, 8.515], [1.1, 3.578, 8.377], [8.564, 9.489, 8.466], [5.426, 1.963, 6.378], [9.095, 8.282, 10.752], [6.201, 2.937, 11.92], [9.339, 2.092, 8.105], [1.422, 2.11, 6.27], [8.844, 5.83, 5.503], [1.598, 0.598, 6.851], [9.526, 8.254, 13.302], [4.436, 9.846, 11.163], [9.554, 5.888, 11.801], [9.036, 8.365, 6.162], [9.79, 3.844, 16.531], [6.899, 2.22, 6.943], [1.634, 9.481, 15.806], [2.257, 0.732, 8.329], [10.108, 5.446, 16.28], [8.987, 9.788, 10.047], [7.51, 6.721, 7.597], [4.508, 1.939, 7.732], [8.569, 0.456, 6.209], [3.492, 6.765, 10.838], [2.677, 7.577, 11.993], [5.689, 4.797, 7.124], [4.868, 2.13, 14.072], [2.621, 10.382, 5.815], [6.006, 6.187, 7.896], [9.541, 4.578, 6.219], [8.461, 1.982, 6.724], [5.927, 6.515, 11.996], [5.703, 6.149, 9.464], [1.053, 7.613, 11.861], [9.264, 9.726, 6.998], [5.096, 3.379, 13.004], [5.115, 7.0, 10.687], [1.624, 3.633, 6.824], [9.607, 1.012, 12.983], [2.14, 3.176, 12.835], [5.227, 0.574, 5.563], [4.675, 6.593, 15.712], [0.638, 4.596, 5.96], [0.971, 4.178, 12.278], [5.017, 7.252, 7.175], [7.838, 0.337, 10.629], [5.557, 0.642, 13.867], [9.304, 4.631, 7.852], [4.519, 5.859, 5.026], [5.155, 7.275, 5.549], [0.322, 10.137, 7.043], [5.153, 10.258, 15.12], [7.143, 0.905, 13.665], [6.736, 7.377, 5.165], [1.528, 2.536, 18.029], [4.384, 8.617, 5.128], [4.37, 9.854, 7.674], [10.435, 10.433, 10.394], [9.732, 3.628, 10.311], [9.921, 4.305, 11.812], [8.979, 3.137, 5.702], [6.357, 5.0, 17.243], [10.008, 3.449, 8.737], [2.016, 3.096, 14.449], [6.834, 7.552, 14.829], [3.642, 2.762, 22.454], [6.316, 6.993, 16.859], [8.885, 1.351, 21.968], [3.644, 1.39, 23.928], [1.895, 3.88, 22.151], [3.604, 8.027, 20.345], [0.143, 2.765, 22.449], [5.938, 1.082, 17.564], [5.418, 8.665, 19.696], [0.296, 8.611, 15.925], [5.391, 1.351, 21.968], [3.64, 6.649, 23.899], [2.075, 0.066, 17.04], [1.313, 4.75, 19.449], [0.06, 1.299, 15.795], [1.897, 9.136, 22.14], [6.035, 4.934, 19.349], [8.253, 10.122, 15.858], [7.143, 4.21, 23.972], [10.444, 2.337, 20.284], [3.639, 4.207, 23.974], [0.146, 8.02, 22.42], [5.391, 5.358, 23.538], [8.891, 3.877, 22.157], [8.855, 3.46, 12.705], [3.648, 9.446, 23.958], [8.896, 0.095, 23.546], [2.07, 6.606, 19.861], [5.39, 3.878, 22.162], [0.145, 4.21, 23.966], [7.145, 8.016, 22.424], [4.277, 10.357, 16.896], [0.142, 6.65, 23.892], [5.388, 6.605, 21.946], [7.215, 7.971, 20.332], [8.92, 7.294, 19.218], [5.4, 9.134, 22.143], [1.895, 6.609, 21.942], [4.128, 10.43, 19.11], [2.388, 7.026, 18.004], [7.14, 1.392, 23.929], [0.147, 9.447, 23.958], [0.145, 1.391, 23.919], [9.059, 0.582, 20.037], [3.647, 8.017, 22.421], [7.14, 6.65, 23.9], [5.501, 1.618, 19.619], [6.826, 0.051, 19.823], [0.363, 10.24, 20.183], [3.624, 3.754, 12.408], [8.887, 6.606, 21.942], [7.149, 9.447, 23.963], [3.55, 2.39, 20.2], [7.054, 2.817, 15.723], [5.421, 4.551, 14.15], [1.894, 5.358, 23.53], [1.08, 5.631, 15.656], [7.14, 2.764, 22.455], [6.87, 2.968, 20.284], [2.722, 6.512, 16.215], [8.892, 5.358, 23.533], [3.896, 5.233, 19.849], [5.778, 9.001, 17.598], [5.398, 0.096, 23.547], [1.898, 1.353, 21.966], [5.276, 3.434, 16.285], [8.895, 9.135, 22.14], [1.898, 0.096, 23.544], [3.33, 7.121, 13.417], [3.018, 3.876, 18.705], [8.9, 8.18, 15.229], [8.131, 7.679, 17.266], [5.083, 10.478, 12.475], [5.298, 8.621, 10.546], [5.093, 3.305, 18.417], [1.946, 0.777, 19.678], [0.213, 7.492, 20.176], [8.723, 1.549, 18.317], [1.763, 10.345, 14.436], [1.855, 2.007, 16.076], [9.093, 6.184, 15.305], [10.013, 5.958, 17.858], [3.822, 1.882, 16.516], [0.828, 10.5, 12.382], [8.804, 1.954, 15.187], [8.921, 9.399, 18.85], [1.968, 1.734, 12.123], [3.014, 8.61, 15.991], [8.018, 5.4, 19.459], [5.57, 6.855, 18.765], [7.533, 10.309, 17.672], [5.326, 6.603, 13.843], [3.434, 4.564, 16.831], [4.234, 0.51, 10.069], [7.91, 1.768, 12.004], [9.78, 3.795, 18.801]]}, "structure_after_r2SCAN": {"cell_angstrom": [10.5, 10.5, 29.0], "elements": "Si O Si Si Si O O Si O O Si O O O O O Si O Si O O O O Si O Si Si O O O O Si O O O Si Si Si O O O Si Si Si Si O Si O O O O O O Si O O Si O O O O O O O O O Si O O Si O O Hf Hf O O O O Hf O Hf O O O O O O O Hf O O O O Hf Hf O O O Hf Hf O O Hf Hf O O O Hf O O O O O O O Hf Hf O Hf O O O O O O O O Hf O Hf O Hf Hf O O Hf O Hf O Hf O Hf Hf O O O O Ce O O O Sn O O O Ce Ce O O O O O Sn Sn O O Sn Ce", "tags": "000101000001100001110101011000110100001110110110101011000011010011101011212221211122111211212222122122212211221122212211112211121211211221221111111111111111111111111111", "positions_angstrom": [[4.517, 4.554, 6.017], [3.075, 4.313, 6.71], [4.161, 9.939, 6.034], [9.773, 7.335, 11.855], [8.043, 7.101, 6.1], [2.861, 9.079, 11.578], [4.951, 3.144, 5.361], [3.866, 0.668, 8.515], [1.1, 3.578, 8.377], [8.564, 9.489, 8.466], [5.426, 1.963, 6.378], [8.996, 8.145, 10.674], [6.064, 2.716, 11.884], [9.339, 2.092, 8.105], [1.422, 2.11, 6.27], [8.844, 5.83, 5.503], [1.598, 0.598, 6.851], [9.414, 8.129, 13.217], [4.314, 9.742, 11.12], [9.445, 5.762, 11.786], [9.036, 8.365, 6.162], [9.654, 3.556, 16.363], [6.899, 2.22, 6.943], [1.532, 9.212, 15.822], [2.257, 0.732, 8.329], [9.976, 5.159, 16.139], [8.919, 9.684, 10.054], [7.51, 6.721, 7.597], [4.508, 1.939, 7.732], [8.569, 0.456, 6.209], [3.39, 6.661, 10.716], [2.566, 7.45, 11.878], [5.689, 4.797, 7.124], [4.74, 1.946, 14.06], [2.621, 10.382, 5.815], [6.006, 6.187, 7.896], [9.541, 4.578, 6.219], [8.461, 1.982, 6.724], [5.793, 6.389, 11.949], [5.688, 6.088, 9.448], [0.942, 7.484, 11.779], [9.264, 9.726, 6.998], [4.959, 3.179, 12.953], [5.016, 6.908, 10.639], [1.624, 3.633, 6.824], [9.497, 0.877, 13.01], [2.001, 2.992, 12.838], [5.227, 0.574, 5.563], [4.527, 6.336, 15.632], [0.638, 4.596, 5.96], [0.842, 4.021, 12.322], [5.017, 7.252, 7.175], [7.769, 0.208, 10.65], [5.438, 0.451, 13.847], [9.304, 4.631, 7.852], [4.519, 5.859, 5.026], [5.155, 7.275, 5.549], [0.322, 10.137, 7.043], [5.064, 10.027, 15.074], [7.018, 0.724, 13.628], [6.736, 7.377, 5.165], [1.382, 2.19, 17.902], [4.384, 8.617, 5.128], [4.37, 9.854, 7.674], [10.368, 10.292, 10.459], [9.706, 3.56, 10.298], [9.812, 4.182, 11.811], [8.979, 3.137, 5.702], [6.206, 4.694, 17.128], [10.008, 3.449, 8.737], [1.898, 2.869, 14.447], [6.701, 7.31, 14.746], [3.515, 2.364, 22.336], [6.177, 6.678, 16.772], [8.758, 0.954, 21.851], [3.517, 0.992, 23.81], [1.768, 3.482, 22.034], [3.476, 7.651, 20.235], [0.016, 2.368, 22.331], [5.815, 0.698, 17.525], [5.291, 8.304, 19.62], [0.183, 8.369, 15.764], [5.264, 0.954, 21.85], [3.513, 6.252, 23.781], [1.965, -0.323, 17.138], [1.169, 4.393, 19.284], [-0.112, 0.938, 15.899], [1.77, 8.739, 22.022], [5.907, 4.593, 19.232], [8.102, 9.815, 15.763], [7.016, 3.813, 23.854], [10.299, 1.979, 20.155], [3.512, 3.81, 23.856], [0.019, 7.622, 22.302], [5.264, 4.96, 23.42], [8.764, 3.479, 22.039], [8.705, 3.335, 12.644], [3.521, 9.048, 23.84], [8.768, -0.302, 23.428], [1.957, 6.229, 19.747], [5.263, 3.48, 22.044], [0.018, 3.812, 23.849], [7.018, 7.619, 22.306], [4.167, 10.036, 16.839], [0.015, 6.252, 23.774], [5.261, 6.207, 21.828], [7.101, 7.596, 20.21], [8.806, 6.944, 19.109], [5.273, 8.737, 22.025], [1.768, 6.212, 21.824], [4.014, 10.068, 19.071], [2.166, 6.809, 17.908], [7.013, 0.994, 23.812], [0.02, 9.05, 23.84], [0.018, 0.993, 23.801], [8.923, 0.243, 19.917], [3.52, 7.62, 22.304], [7.013, 6.252, 23.783], [5.384, 1.267, 19.523], [6.736, -0.297, 19.746], [0.23, 9.89, 20.09], [3.482, 3.553, 12.382], [8.76, 6.209, 21.825], [7.022, 9.049, 23.845], [3.412, 2.015, 20.076], [6.871, 2.482, 15.766], [5.304, 4.358, 14.068], [1.767, 4.96, 23.413], [0.949, 5.374, 15.523], [7.013, 2.366, 22.337], [6.753, 2.601, 20.174], [2.572, 6.218, 16.164], [8.765, 4.96, 23.415], [3.719, 4.878, 19.72], [5.647, 8.654, 17.514], [5.271, -0.302, 23.429], [1.771, 0.956, 21.849], [5.104, 3.176, 16.159], [8.768, 8.737, 22.023], [1.771, -0.302, 23.426], [3.209, 6.976, 13.294], [2.886, 3.485, 18.581], [8.747, 7.909, 15.127], [8.0, 7.361, 17.145], [4.934, 10.316, 12.464], [5.187, 8.527, 10.506], [4.969, 2.967, 18.305], [1.827, 0.39, 19.554], [0.08, 7.113, 20.071], [8.594, 1.207, 18.184], [1.755, 10.31, 14.602], [1.729, 1.594, 15.938], [8.978, 5.92, 15.156], [9.876, 5.636, 17.72], [3.676, 1.562, 16.489], [0.707, 10.324, 12.428], [8.663, 1.646, 15.219], [8.814, 9.046, 18.739], [1.823, 1.547, 12.135], [2.903, 8.324, 15.874], [7.906, 5.015, 19.303], [5.428, 6.504, 18.673], [7.404, 9.94, 17.589], [5.167, 6.415, 13.772], [3.292, 4.304, 16.758], [4.194, 0.459, 10.074], [7.805, 1.629, 12.014], [9.679, 3.447, 18.653]]}, "run_times": ["melt and quench of 2 cells with the learned potential PET-MAD, 64 runs (168 atoms): 2,200 to 5,643 s each on 4 vCPUs (AMD EPYC, Intel Xeon).", "r²SCAN relaxation, 127 runs (168 atoms): 482 to 7,716 s each on 16 vCPUs (AMD EPYC, Intel Xeon).", "HSE06 single point, 4 runs (168 atoms): 494 to 1,278 s each on 16 vCPUs (AMD EPYC, Intel Xeon)."]}